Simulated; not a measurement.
{"formula": "K3CmF8", "space_group": "I4/mmm", "property": "Bader charges", "method": {"name": "r²SCAN, with Bader's analysis of the density", "program": "our DFT code", "known_error": "In our tests on over 100 crystals, our DFT code's and VASP's mean charges of an element differed by 0.01 e in the median, and by about 0.3 e at most, in perchlorates, where our DFT code's match a calculation with all the electrons."}, "notes": ["Sites are numbered by element in the order of the structure's list, and are given only where an element's atoms differ by 0.05 e or more.", "A range is over the atoms of one site, which the magnetic order or its distortion makes unlike.", "A Bader charge is not an oxidation state: in a salt it's usually smaller, and in an alloy it also counts how the atoms share the space.", "Our own script averages the atoms' charges, and gives any maximum of the density on a bond between two like atoms of a non-metal or metalloid to those atoms.", "The values leave out spin–orbit coupling.", "The remaining notes are on the crystal's structure and ground state.", "Nearly all the compounds of Cm from which the hull is built are copies of like elements' compounds, so a missing competing phase is likelier than usual.", "A partly filled 5f shell has several states in r²SCAN, and a calculation can end in one that is up to 0.1 eV per atom above the lowest, with another gap and another ranking of the magnetic orders.", "The ground state's moments on curium are the spins alone, without the orbital moments that spin–orbit coupling brings. The real moments on curium, and their order, may be quite different, or they may vanish.", "r²SCAN puts the filled 5f levels of curium too high and the empty ones too low, so the real gap may be much wider than r²SCAN's, as it was by 1.5 to 2 eV in our tests of three dioxides.", "r²SCAN can choose the wrong magnetic order, or give one to a crystal that really has none."], "caution": "The crystal's structure or ground state is in some doubt; see the notes after the results.", "structure": {"cell": {"a": 5.884, "c": 11.757}, "sites": [["K", "2a", 0, 0, 0], ["K", "4d", 0, 0.5, 0.25], ["Cm", "2b", 0, 0, 0.5], ["F", "16m", 0.2146, 0.2146, 0.391]], "relaxed_in": "r²SCAN", "starting_structure": "a guess, made by putting other elements into another crystal's structure, with its cell estimated from like compounds, by learned potentials and a fit to DFT's volumes"}, "values": {"mean_charges_e": {"K": 0.91, "Cm": 2.77, "F": -0.69}, "charges_of_unlike_sites_e": {"F": {"from": -0.71, "to": -0.66}}, "mean_basin_volumes_Å3": {"K": 18.7, "Cm": 13.8, "F": 15.5}}, "ground_state": {"method": "r²SCAN", "program": "our DFT code", "energy_above_hull_meV_per_atom": 8, "magnetic_order": "ferromagnetic", "kind_of_order_is_decided_in_this_method": false}, "notes_on_the_results": {"notes": ["The basins leave out 5% of the cell, where the density is under 0.001 electrons per bohr³.", "The remaining notes are on the crystal's structure and ground state.", "The magnetic order is undecided, since the lowest states are too close to rank with confidence.", "A distortion to a lower symmetry strains the crystal by up to 0.5% and shifts atoms by up to 0.03 Å, which is averaged out in the structure that is given."]}, "run_times": {"this_property": ["Our DFT code, r²SCAN single point with Bader charges (12 atoms, 200 k-points, spin-polarised): 41 s on 4 vCPUs (Intel Xeon)."]}}